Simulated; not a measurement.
{"formula": "BaNi2Si2", "space_group": "Cmcm", "property": "relaxed structure and formation energy", "method": {"name": "r²SCAN", "program": "dft", "known_error": "On alloys and other crystals with few anions or none in our tests, it missed measured formation enthalpies by 0.05 eV per atom and volumes by 1.5% on average."}, "notes": ["A learned potential took the relaxation's first steps, and DFT finished it. No distortion of lower symmetry was looked for, except any that an order of spins or orbitals brings, so the crystal may be unstable against one.", "The hull is built from a list of measured and predicted phases of these elements, in the same method. Most of those were relaxed by a learned potential and then loosely by DFT, which in a few left the potential's cell as it was.", "In our tests the cohesive energies of 22 transition metals missed by 0.4 eV per atom on average, and a compound carries its elements' errors in proportion.", "The states at the Fermi level are averaged over about 0.1 eV.", "The formation energy is relative to bcc Ba, ferromagnetic fcc Ni and diamond Si."], "structure": {"cell": {"a": 6.45, "b": 5.326, "c": 11.484}, "sites": [["Ba", "4c", 0, 0.2029, 0.25], ["Ni", "8e", 0.204, 0, 0], ["Si", "8f", 0, 0.3113, 0.565]], "relaxed_in": "r²SCAN", "before_relaxation": {"source": "a measured one from the Crystallography Open Database", "space_group": "Cmcm", "cell": {"a": 6.5, "b": 5.35, "c": 11.33}, "sites": [["Ba", "4c", 0, 0.2027, 0.25], ["Ni", "8e", 0.2038, 0, 0], ["Si", "8f", 0, 0.3117, 0.568]]}}, "values": {"formation_energy_eV_per_atom": -0.594, "energy_above_hull_meV_per_atom": 0, "cohesive_energy_eV_per_atom": 4.73, "band_gap_eV": 0.0, "states_at_fermi_level_per_eV_per_atom": 0.31, "unenhanced_sommerfeld_coefficient_mJ_per_K2_per_mol_of_atoms": 0.74, "density_g_per_cm3": 5.23, "volume_Å3_per_atom": 19.72, "magnetic_order": "none", "dimensions_of_bonding": 3, "is_polar": false, "nearest_neighbours_Å": {"Ni–Si": 2.24, "Ba–Ni": 3.34}, "neighbours": {"Ba": "4 Ni at 3.34 Å, 10 Si at 3.35 to 3.86 Å and 4 Ba at 4.18 Å [4 more Ni at 3.79 Å]", "Ni": "4 Si (2 at 2.24 and 2 at 2.28 Å), 3 Ni (1 at 2.63 and 2 at 2.73 Å) and 2 Ba at 3.34 Å", "Si": "4 Ni (2 at 2.24 and 2 at 2.28 Å), 1 Si at 2.50 Å and 5 Ba at 3.35 to 3.86 Å [3 more Si at 3.61 to 3.64 Å]"}, "lowest_mixture_of_other_formulas": [{"formula": "Ba2Ni5Si4", "space_group": "C2/m", "share_of_atoms": 0.733, "formation_energy_eV_per_atom": -0.554, "structure_is_by_analogy": true}, {"formula": "BaNiSi2", "space_group": "Pmmn", "share_of_atoms": 0.267, "formation_energy_eV_per_atom": -0.57, "structure_is_from": "Alexandria"}], "energy_above_that_mixture_meV_per_atom": -36}, "measured": ["Measured at an unlisted temperature: a = 6.500 Å, b = 5.350 Å and c = 11.330 Å (Zeitschrift für Naturforschung B 35, 297, 1980; COD 7221340). The relaxed volume is 0.1% larger. In the measured cell, the relaxed fractional coordinates put every atom within 0.04 Å of its measured place.", "Measured: volume 19.70 Å³/atom (diffraction)."], "notes_on_the_results": {"notes": ["Learned potentials relaxed some other structures of this formula and put them higher, and DFT didn't calculate them. The nearest is in space group I4/mmm, and is estimated to lie about 75 meV per atom higher.", "The relaxed crystal is itself among the listed phases, one from the Materials Project, and the Materials Project or the COD lists a sample in its space group.", "No lower state came from starting with parallel spins."]}, "run_times": {"relaxation_and_ground_state": ["r²SCAN single point, 5 runs (10 atoms): from 7 s (216 k-points, light settings) to 39 s (216 k-points, spin-polarised, light settings) on 4 vCPUs (AMD EPYC), summing to 86 s.", "r²SCAN relaxation (10 atoms, 216 k-points, 6 steps): 28 s on 16 vCPUs (Intel Xeon).", "r²SCAN single point with band energies (10 atoms, 252 k-points, bands at 218 k-points): 19 s on 16 vCPUs (AMD EPYC).", "Together these used 18 vCPU-minutes."]}}